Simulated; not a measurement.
{"formula": "MgRh", "space_group": "Pm-3m", "property": "vacancy", "of": {"defect": "Mg vacancy", "ends_as": "Rh on Mg's site beside a vacancy of Rh", "charge": 0}, "method": {"name": "r²SCAN supercell, relaxed in a fixed cell", "program": "dft", "known_error": "In 25 pure metals the vacancy's energy was 0.3 eV from the measured one on average and up to 1.1 eV off; no alloy or metallic compound was checked, and of magnetic compounds only two oxides, whose O vacancies were 0.3 and 0.9 eV too high."}, "notes": ["It is in a supercell of 54 atoms that repeats every 9.3 Å.", "In the compound the chemical potential of Mg is at most its element's, and wherever it is lower, the vacancy costs less by as much."], "values": {"formation_energy_with_its_atom_put_in_its_element_eV": 2.37, "the_same_with_no_atom_moved_eV": 3.81, "element_as": "hcp Mg (space group P6_3/mmc)", "change_of_net_moment_muB": 0.0}, "structure": {"cell": {"a": 3.09}, "sites": [["Mg", "1a", 0, 0, 0], ["Rh", "1b", 0.5, 0.5, 0.5]], "relaxed_in": "r²SCAN", "starting_structure": "a measured one from the Crystallography Open Database"}, "ground_state": {"method": "r²SCAN", "program": "dft", "energy_above_hull_meV_per_atom": 0, "magnetic_order": "none"}, "notes_on_the_results": {"notes": ["Relaxing moves the nearest atoms: 8 Rh by 0.04 to 2.61 Å inwards; 6 Mg by 0.02 Å inwards on average. One Rh atom moves into the empty site and leaves its own, so the defect is an antisite beside a vacancy of Rh. The distances that shorten by 0.4 Å or more, to under 3.6 Å, are 3 Rh–Rh from 3.09 to 2.61 Å, 1 Rh–Rh from 5.35 to 2.66 Å, 3 Rh–Rh from 4.37 to 2.66 Å and 3 Mg–Rh from 5.12 to 3.15 Å.", "A learned potential (PET-OMat) gave DFT its first guess. It also pushed the atoms around this vacancy to look for other minima, and the lowest that it reached in that way led DFT to the form that counts. Such a search can miss a still lower one. Also relaxed: the same site from the undistorted crystal, 1.24 eV higher (its largest move is Rh's 0.13 Å). That comparison is only on the relaxation's coarser k-points."]}, "run_times": {"this_property": ["The learned potential PET-OMat, relaxations of a supercell with a vacancy (53 atoms, 1 defect position): 23 s on 16 vCPUs (Intel Xeon).", "r²SCAN relaxation in a fixed cell, 3 runs (3×3×3 k-mesh): from 18 s (53 atoms, 5 steps) to 40 s (53 atoms, 4 steps) on 16 vCPUs (AMD EPYC), summing to 88 s.", "r²SCAN single point, 5 runs (53 atoms): from 16 s (3×3×3 k-mesh, spin-polarised) to 1.9 min (256 k-points) on 16 vCPUs, summing to 5.9 min.", "r²SCAN single point, 3 runs: from 3 s (2 atoms, 6,912 k-points) to 33 s (53 atoms, 3×3×3 k-mesh) on 4 vCPUs, summing to 39 s.", "Together these used 2.1 vCPU-hours.", "Its runs, timed or not, include those on the perfect crystal, but not any shared ones behind its element's energy."]}}